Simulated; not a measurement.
{"formula": "Ba2NF", "space_group": "R-3m", "property": "Seebeck coefficient against doping and temperature", "of": {"carriers": "holes"}, "method": {"name": "Boltzmann equation at a constant relaxation time, on HSE06's bands with spin–orbit coupling, as our own script fitted them to its levels and r²SCAN's", "program": "The DFT code and BoltzTraP2 26.3.1"}, "notes": ["BoltzTraP2 interpolated the bands from 166 k-points that symmetry leaves distinct, and misses further points near the edges by about 1 meV.", "Each mass is that of one parabolic band with as many holes and the same conductivity or Seebeck coefficient.", "The values without an axis are for grains of all orientations side by side.", "While one sign of carrier conducts, the coefficient depends on how the relaxation time changes with energy, and not on its length. The second set of values has scattering in proportion to the density of states, which in doped crystals missed measurements by more, nearly always falling short, and sometimes had the wrong sign.", "Doping only moves the Fermi level in the static crystal's bands, which is crude at 10²¹ per cm³. Phonon drag and polarons are left out, and whether the crystal can be so doped or so heated isn't calculated.", "The remaining notes are on the crystal's structure and ground state.", "The gap in r²SCAN is typically 20 to 30% too narrow, by our tests."], "caution": "Some of these results are doubtful; see the notes after them.", "structure": {"cell": {"a": 3.995, "c": 19.917}, "sites": [["Ba", "6c", 0, 0, 0.2578], ["N", "3a", 0, 0, 0], ["F", "3b", 0, 0, 0.5]], "relaxed_in": "r²SCAN", "starting_structure": "a calculated one from the Materials Project"}, "values": {"net_doping_per_cm3": [1e+18, 1e+19, 1e+20, 1e+21], "seebeck_coefficient_microvolt_per_K": {"300 K": [787, 589, 391, 198], "600 K": [847, 649, 450, 252], "900 K": [884, 686, 487, 290]}, "seebeck_coefficient_with_scattering_by_density_of_states_microvolt_per_K": {"300 K": [735, 537, 341, 163], "600 K": [834, 636, 438, 245], "900 K": [866, 677, 479, 282]}, "seebeck_coefficient_by_axis_microvolt_per_K": {"a": {"300 K": [792, 594, 396, 203], "600 K": [850, 652, 454, 256], "900 K": [886, 688, 490, 292]}, "c": {"300 K": [748, 549, 352, 158], "600 K": [810, 611, 413, 215], "900 K": [851, 655, 457, 260]}}, "conductivity_over_relaxation_time_1e18_per_ohm_m_s": {"300 K": [0.0063, 0.063, 0.62, 5.8], "600 K": [0.0045, 0.045, 0.45, 4.3], "900 K": [0.0037, 0.037, 0.37, 3.6]}, "conductivity_over_relaxation_time_by_axis_1e18_per_ohm_m_s": {"a": {"300 K": [0.0083, 0.083, 0.83, 7.8], "600 K": [0.0062, 0.062, 0.62, 6.0], "900 K": [0.0052, 0.052, 0.51, 5.0]}, "c": {"300 K": [0.0022, 0.022, 0.21, 1.8], "600 K": [0.0012, 0.012, 0.11, 1.0], "900 K": [0.0008, 0.008, 0.079, 0.75]}}, "fermi_level_below_the_valence_band_top_eV": {"300 K": [-0.18, -0.12, -0.06, 0.01], "600 K": [-0.41, -0.29, -0.17, -0.05], "900 K": [-0.66, -0.48, -0.3, -0.11]}, "conductivity_mass_in_electron_masses": {"300 K": [4.5, 4.5, 4.5, 4.8], "600 K": [6.2, 6.2, 6.2, 6.5], "900 K": [7.6, 7.6, 7.6, 7.9]}, "seebeck_mass_in_electron_masses": {"300 K": [9.7, 9.7, 9.7, 9.5], "600 K": [7.7, 7.7, 7.7, 7.5], "900 K": [6.9, 6.9, 6.8, 6.7]}, "highest_power_factor_over_relaxation_time_1e10_W_per_m_K2_s": {"300 K": 23, "600 K": 28, "900 K": 30}, "doping_at_that_power_factor_per_cm3": {"300 K": 1e+21, "600 K": 1e+21, "900 K": 1e+21}, "seebeck_coefficient_at_that_power_factor_microvolt_per_K": {"300 K": 198, "600 K": 252, "900 K": 290}, "gap_of_these_bands_eV": 1.89}, "ground_state": {"method": "r²SCAN", "program": "dft", "energy_above_hull_meV_per_atom": 0, "magnetic_order": "none"}, "notes_on_the_results": {"notes": ["The bands are r²SCAN's, corrected by a fit to HSE06's own levels at 64 k-points. Near the edges the fit misses a point that is left out of it by about 1 meV, on average.", "The bands have a gap of 1.89 eV, against a gap of 1.19 eV in r²SCAN with spin–orbit coupling.", "Within 0.3 eV of their top, the valence bands have maxima at the zone-boundary point k = (0, 0.5, 1) (3 valleys) and at the zone-boundary point k = (0, 0.5, 1) (3 valleys, 0.23 eV lower). Here k is in the reciprocal axes of the conventional cell. Valleys with a barrier of under 15 meV between them count as one.", "The highest power factor is sought among the dopings of 10¹⁷ to 10²¹ per cm³ that give the coefficient the carriers' own sign, and leave the Fermi level within 0.5 eV of the gap. At 300, 600 and 900 K it is still rising at one of those limits.", "The remaining notes are on the crystal's structure and ground state.", "Learned potentials relaxed some other structures of this formula and put them higher, and DFT didn't calculate them, so one may still be lower."], "on_the_method": {"known_error": "In our only tests with gaps over 1 eV in r²SCAN, on three oxides and TiCoSb, whose gaps reach 2.2 eV, it fell short of all 14 measured coefficients, typically by a third."}}, "run_times": {"this_property": ["r²SCAN+SOC single point with band energies, 3 runs (4 atoms, 108 k-points): from 11 s (bands at 16 k-points) to 12 s (bands at 48 k-points) on 4 vCPUs (AMD EPYC), summing to 35 s.", "r²SCAN+SOC single point with band energies (4 atoms, 108 k-points, bands at 97 k-points): 9 s on 16 vCPUs (AMD EPYC).", "Gaussian-process model of a hybrid's correction to the bands, 3 runs: 2 s each on 4 vCPUs (AMD EPYC), summing to 6 s.", "HSE06+SOC single point with band energies, 2 runs (4 atoms, 108 k-points, light settings): 31 s (bands at 20 k-points) and 43 s (bands at 28 k-points) on 16 vCPUs (AMD EPYC).", "BoltzTraP2, band interpolation and Boltzmann transport (4 atoms, 4 bands, 166 irreducible k-points): 8 s on 4 vCPUs (AMD EPYC).", "BoltzTraP2, band interpolation and search for valleys (4 atoms, 4 bands, 166 irreducible k-points): 5 s on 4 vCPUs (AMD EPYC).", "Together these used 26 vCPU-minutes."]}}